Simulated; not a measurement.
{"formula": "C14H12O8S4", "space_group": "P-1", "property": "effective masses", "method": {"name": "r²SCAN+rVV10 without spin–orbit coupling or phonons, as the bare bands' conductivity masses, averaged over each edge's carriers at 300 K", "program": "The DFT code and BoltzTraP2 26.3.1", "known_error": "We have no test on crystals of molecules or on bands as narrow as its electrons', whose masses depend strongly on the functional, and whose real carriers often hop as small polarons."}, "notes": ["A carrier's mass is the harmonic mean over directions.", "The distance to the next band is the least at one k-point, among the states within 0.1 eV of the edge.", "Coordinates of k are in the reciprocal axes of the conventional cell."], "caution": "Some of these results are doubtful; see the notes after them.", "structure": {"cell": {"a": 6.841, "b": 7.686, "c": 8.342, "alpha": 103.81, "beta": 98.08, "gamma": 99.48}, "sites": [["C", "2i", 0.0677, 0.2902, 0.0415], ["C", "2i", 0.11, 0.2824, 0.3464], ["C", "2i", 0.138, 0.8253, 0.0186], ["C", "2i", 0.1634, 0.7526, 0.5157], ["C", "2i", 0.1789, 0.3253, 0.1975], ["C", "2i", 0.4238, 0.905, 0.2358], ["C", "2i", 0.4215, 0.4543, 0.0245], ["H", "2i", 0.0784, 0.672, 0.3929], ["H", "2i", 0.1629, 0.8974, 0.5295], ["H", "2i", 0.3166, 0.7295, 0.5332], ["H", "2i", 0.4028, 0.0372, 0.3065], ["H", "2i", 0.4924, 0.8336, 0.3194], ["H", "2i", 0.4859, 0.0773, 0.8588], ["O", "2i", 0.0763, 0.693, 0.6459], ["O", "2i", 0.2106, 0.941, 0.956], ["O", "2i", 0.2172, 0.2364, 0.4513], ["O", "2i", 0.2274, 0.7905, 0.1575], ["S", "2i", 0.1885, 0.3562, 0.8894], ["S", "2i", 0.4331, 0.4258, 0.2284]], "relaxed_in": "r²SCAN+rVV10", "starting_structure": "a measured one from the Crystallography Open Database"}, "values": {"electron_mass_mₑ": 3.6, "electron_masses_by_direction_mₑ": {"at 3° from [110]": 2.0, "at 13° from [1−10]": 3.6, "at 10° from the normal to the ab plane": 18}, "electron_density_of_states_mass_mₑ": 4.8, "effective_density_of_conduction_states_at_300_K_per_cm3": 2.6e+20, "conduction_bottom_at": "zone-boundary point k = (0.5, 0, −0.5)", "distance_to_the_next_conduction_band_eV": 0.37, "hole_mass_mₑ": 2.8, "hole_masses_by_direction_mₑ": {"at 7° from a": 1.2, "at 10° from [01−1]": 6.3, "at 17° from [011]": 11}, "hole_density_of_states_mass_mₑ": 3.3, "effective_density_of_valence_states_at_300_K_per_cm3": 1.5e+20, "valence_top_at": "zone-boundary point k = (0.5, 0, 0)", "distance_to_the_next_valence_band_eV": 2.0}, "ground_state": {"method": "r²SCAN+rVV10", "program": "dft", "energy_above_hull_meV_per_atom": 278, "magnetic_order": "none"}, "notes_on_the_results": {"notes": ["The gap of these bands, 0.89 eV, is well under HSE06's with spin–orbit coupling, 1.58, so their edges may be other states than the real ones, or have other shapes.", "The remaining notes are on the crystal's structure and ground state.", "Its volume ends 5% smaller than in the measured structure from which it began. The calculation leaves out thermal and zero-point expansion.", "In our tests on crystals of molecules, so narrow a gap in r²SCAN+rVV10 was typically 25 to 40% narrower than HSE06's, which may itself be too narrow."]}, "run_times": {"this_property": ["r²SCAN+rVV10 single point with band energies, 5 runs (38 atoms, 60 k-points): from 15 s (bands at 71 k-points) to 29 s (bands at 320 k-points) on 16 vCPUs, summing to 1.8 min.", "BoltzTraP2, band interpolation and Boltzmann transport (38 atoms, 3 bands, 393 irreducible k-points): 4 s on 4 vCPUs (AMD EPYC).", "Together these used 29 vCPU-minutes."]}}